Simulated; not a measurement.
{"formula": "TlMn4O8", "space_group": "C2/m", "property": "magnetic ground state among collinear orders", "method": {"name": "r²SCAN+U (U = 1.7 eV on Mn)", "program": "dft", "known_error": "On oxides and halides with a U in our tests, it told rightly whether a magnet has a net moment or is an antiferromagnet in 158 of 184, missed measured ordered moments by 0.3 μB on average, and gave an order to 10 of 11 that really have none. Its competing phases and elements may have used any of our builds. Put on one zero, their energies agreed within 0.13 meV per atom in nine of ten, but about one magnetic run in fifty ended in another state."}, "notes": ["The moments are spins alone, and a site's is that within a sphere whose radius is about 0.4 of its atom's shortest bond.", "A label such as Mn1 counts that element's sites, in the structure's order.", "The values with spin–orbit coupling rest on a further run, with no atom moved and the spins started along c. All the others leave it out.", "The polarisation is averaged over about 0.1 eV."], "caution": "Some of these results are doubtful; see the notes after them.", "structure": {"cell": {"a": 10.19, "b": 5.723, "c": 8.348, "beta": 125.85}, "sites": [["Tl", "2a", 0, 0, 0], ["Mn", "4h", 0, 0.2509, 0.5], ["Mn", "4i", 0.2535, 0, 0.5061], ["O", "4i", 0.022, 0, 0.3636], ["O", "4i", 0.4815, 0, 0.6404], ["O", "8j", 0.2471, 0.2533, 0.649]], "relaxed_in": "r²SCAN+U (U = 1.7 eV on Mn)", "starting_structure": "a calculated one from the Alexandria database"}, "values": {"magnetic_order": "ferromagnetic", "kind_of_order_is_decided_in_this_method": false, "net_moment_μB_per_formula_unit": 13.0, "magnetisation_T": 0.77, "site_moments_μB": {"Mn1": 3.12, "Mn2": 2.7, "O1": -0.06, "O2": -0.06, "O3": -0.04}, "spin_polarisation_at_fermi_level_percent": 100, "whole_band_gap_of_the_insulating_spin_eV": 2.98, "with_spin_orbit": {"sizes_of_spin_moments_μB": {"Mn": {"from": 2.7, "to": 3.12}}, "net_spin_moment_μB_per_formula_unit": 12.99}, "without_it_on_the_same_k_points": {"sizes_of_spin_moments_μB": {"Mn": {"from": 2.7, "to": 3.12}}, "net_spin_moment_μB_per_formula_unit": 13.0}, "list_of_orders": [{"order": "parallel spins", "energy_meV_per_magnetic_atom": 0}, {"order": "spins opposed in none of the Mn1–Mn1 pairs at 2.85 Å, none of the Mn2–Mn2 pairs at 2.86 Å and all at 6.69 Å", "energy_meV_per_magnetic_atom": 2.9}, {"order": "spins opposed in all of the Mn1–Mn1 pairs at 2.85 Å, half of the Mn2–Mn2 pairs at 2.86 Å and all at 6.69 Å", "energy_meV_per_magnetic_atom": 15.2}]}, "ground_state": {"method": "r²SCAN+U", "program": "dft", "energy_above_hull_meV_per_atom": 57}, "notes_on_the_results": {"notes": ["By their coarse meshes of k-points, the list's energies can be several meV off.", "The crystal lies 57 meV per atom above another structure of this formula, one built by analogy with a form of TlV₄O₈, in space group I4/m.", "The magnetic order is undecided, since the lowest states are too close to rank with confidence. One of them has opposed spins and no net moment, and the values are for another.", "This is the lowest state found from 28 collinear starts. The list's distances and energies, per Mn, are from rougher runs with fewer k-points, on the structure relaxed from parallel spins. With the two compared states relaxed and with the full k-points, the best other state lies 2.8 meV per Mn higher. The list leaves out further states, from +16.0 up.", "The electrons with a U may settle in several states, and this is the lowest that a search found in this cell.", "The ground state's Fermi level lies about 0.6 eV above a gap of about 1.0 eV, with 1 electron between them for every 13 atoms. It is a half-metal, with its gap in the minority spin.", "The crystal comes out as a metal with its U, which suits insulators: a U favours moments, and an order of charges or orbitals that would open a gap can be missed."]}}